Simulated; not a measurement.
{"material": "NbH2", "space_group": "Fm-3m (225)", "method": "Plane-wave PAW DFT in our DFT code, on a perfect, fully ordered crystal, which may really be disordered, or stable only at another pressure or temperature. The main method, r²SCAN, relaxed it at 0 K within its space group, and searched its primitive cell for a lower electronic or magnetic state. Its Fermi surface is in r²SCAN, PBEsol, LAK (the meta-GGA of Lebeda, Aschebrock and Kümmel), HSE06 and r²SCAN with spin–orbit coupling, all from that structure and any moments, with no further search. Spin–orbit coupling is left out unless it's named. The interpolated bands were cut into sheets at a row of energies, for a thermal mean at 295 K, and Chambers's formula was summed over the electrons' semiclassical orbits on them, without magnetic breakdown. Except in any section on phonons, the scattering isn't calculated. Every state is assumed to have either the same mean free path λ or the same relaxation time, whose size then cancels from the weak-field Hall coefficient.", "definitions": "The Hall tensor R is that of E = (R B) × J, and is negative for electrons. Its mean is a third of its trace. The Hall density is 1/|eR|, from that mean, and counts the carriers only for a single round pocket. ρλ is the resistivity times an equal path, and its mean is that of the mean conductivity. The Hall mobility is the size of the mean R over the mean resistivity, so in an anisotropic metal it mixes directions. It's left out where the anisotropy is extreme, or puts it above the mobility for every choice of axes. The ballistic conductance is per area of the named plane. x lies along a, y in the plane of a and b, and z at right angles to both.", "tests": "Our tests, as shares of a Hall tensor's largest component (or of 0.5e-10 m³/C, if that is more), for assumed scattering: in the main method, finer meshes and sheets moved about 4,000 metals' tensors at 0 K by a median 0.3%, about one in 100 by over 10%, and the worst by 56%. Our own sum over the triangles stands in for the orbits where the usual sheets failed, where ρλ differs over tenfold between directions, or where the tensors at 0 and 295 K lie very far apart. In PBEsol, VASP with BoltzTraP2 repeated 131 cells of up to 8 atoms within a median 2.5% for equal paths and 5% for equal times, though a tenth were over about 20% off, and the worst 73%. The finer settings moved the mean transverse magnetoresistance at 100 T nm by a median 0.3% of itself and up to 20%, where it's over 0.001%. HSE06's k-mesh is twice as coarse as the others', and neither it nor the phonons' meshes were tested.", "lab_check": "Our Hall coefficients missed their lab check, which was fixed beforehand for equal paths. In 15 nonmagnetic compounds at room temperature, two of them silicides and none an aluminide, the main method's differed from the measured ones by a median 59%, with one sign wrong, and 5 of 14 elements' signs were wrong too. For equal times the compounds' differed by 57%, with no sign wrong. With the phonons' own scattering they differed by 39%, with no sign wrong, in the 14 that gave a value. Most of the measurements are of films or were read off figures, and three doubtful ones were left out. Other studies of three of our worst misses, which we looked for only afterwards, differ from those used by up to tenfold and lie nearer to ours, so these figures may overstate our errors up to twofold.", "series": ["Crystals in Fm-3m with 2 H and 1 X in the primitive cell: Hall coefficients"], "with_the_phonons'_scattering": {"method": "The linearised Boltzmann equation was solved at 295 K, at each functional's own 0 K lattice and without spin–orbit coupling, with harmonic phonons and their couplings from density-functional perturbation theory. It leaves out thermal expansion, anharmonicity, defects and all other scattering. The mean free path is ρλ over the resistivity, averaged over three axes.", "by_method": {"r²SCAN": {"Hall_coefficient_1e-10_m3_C": -1.97, "resistivity_uohm_cm": 12.9, "mean_free_path_nm": 6.32, "Hall_mobility_cm2_V_s": 15.0, "cell_lengths_A": [4.547, 4.547, 4.547]}, "PBEsol": {"Hall_coefficient_1e-10_m3_C": -1.71, "resistivity_uohm_cm": 10.8, "mean_free_path_nm": 7.45, "Hall_mobility_cm2_V_s": 16.0, "cell_lengths_A": [4.518, 4.518, 4.518]}, "RPBE": {"Hall_coefficient_1e-10_m3_C": -1.79, "resistivity_uohm_cm": 12.5, "mean_free_path_nm": 6.62, "Hall_mobility_cm2_V_s": 14.0, "cell_lengths_A": [4.581, 4.581, 4.581]}}, "the_resistivity's_lab_check": "This method missed its lab check. At room temperature the main method differed from the measured phonon-limited resistivities of 10 compounds by a factor of 1.6 on average (7 too low). Studies of one compound can differ by 70%. It differed from 16 less certain values, most of which include defects' resistance, by a factor of 1.9 on average (15 too low)."}, "Hall_coefficient_at_295_K_for_assumed_scattering_1e-10_m3_C": {"r²SCAN": {"equal_mean_free_paths": -1.36, "equal_relaxation_times": -1.69}, "PBEsol": {"equal_mean_free_paths": -1.34, "equal_relaxation_times": -1.57}, "LAK": {"equal_mean_free_paths": -1.34, "equal_relaxation_times": -1.73}, "HSE06": {"equal_mean_free_paths": -1.32, "equal_relaxation_times": -1.59}, "r²SCAN with spin–orbit coupling": {"equal_mean_free_paths": -1.35, "equal_relaxation_times": -1.75}}, "its_mean_for_equal_paths": {"sign": "All 5 methods with a value have it negative, though they share that assumption.", "range_across_methods_1e-10_m3_C": 0.04, "as_percent_of_their_mean_size": 3.0}, "from_that_mean": {"r²SCAN": {"sign": "as of electrons", "Hall_density_1e22_per_cm3": 4.59, "Hall_density_per_atom": 0.36, "Hall_mobility_for_each_nm_of_path_cm2_V_s": 1.67}, "PBEsol": {"sign": "as of electrons", "Hall_density_1e22_per_cm3": 4.64, "Hall_density_per_atom": 0.364, "Hall_mobility_for_each_nm_of_path_cm2_V_s": 1.64}, "LAK": {"sign": "as of electrons", "Hall_density_1e22_per_cm3": 4.66, "Hall_density_per_atom": 0.365, "Hall_mobility_for_each_nm_of_path_cm2_V_s": 1.66}, "HSE06": {"sign": "as of electrons", "Hall_density_1e22_per_cm3": 4.72, "Hall_density_per_atom": 0.37, "Hall_mobility_for_each_nm_of_path_cm2_V_s": 1.64}, "r²SCAN with spin–orbit coupling": {"sign": "as of electrons", "Hall_density_1e22_per_cm3": 4.63, "Hall_density_per_atom": 0.363, "Hall_mobility_for_each_nm_of_path_cm2_V_s": 1.64}}, "by_band_in_r²SCAN_for_equal_paths": {"about": "The bands near the Fermi level, upwards in energy, but for those with next to no part. Two that a screw axis sticks together on a face of the zone count as one.", "bands": [{"percent_of_the_conductivity": 88.3, "part_of_the_mean_Hall_coefficient_1e-10_m3_C": -0.409}, {"percent_of_the_conductivity": 11.7, "part_of_the_mean_Hall_coefficient_1e-10_m3_C": -0.949}]}, "magnetoresistance": {"about": "The rise of the resistivity in a field, in % and to no finer than 0.001, for equal paths. It depends only on the field times the path. A mean is over fields and currents along x, y and z. These values have no lab check.", "transverse_mean": {"r²SCAN": {"100 T nm": 0.41, "1000 T nm": 14.0}, "PBEsol": {"100 T nm": 0.42, "1000 T nm": 14.0}, "LAK": {"100 T nm": 0.44, "1000 T nm": 14.0}, "HSE06": {"100 T nm": 0.46, "1000 T nm": 14.0}, "r²SCAN with spin–orbit coupling": {"100 T nm": 0.4, "1000 T nm": 14.0}}, "longitudinal_mean": {"r²SCAN": {"100 T nm": 0.099, "1000 T nm": 3.5}, "PBEsol": {"100 T nm": 0.1, "1000 T nm": 3.5}, "LAK": {"100 T nm": 0.11, "1000 T nm": 3.5}, "HSE06": {"100 T nm": 0.11, "1000 T nm": 3.5}, "r²SCAN with spin–orbit coupling": {"100 T nm": 0.1, "1000 T nm": 3.6}}}, "Fermi_surface": {"r²SCAN": {"rho_lambda_1e-16_ohm_m2": 8.15, "mean_speed_1e5_m_s": 6.08, "ballistic_conductance_1e15_S_m2": {"(001)": 0.946, "(110)": 0.914, "(111)": 0.902}}, "PBEsol": {"rho_lambda_1e-16_ohm_m2": 8.2, "mean_speed_1e5_m_s": 5.85, "ballistic_conductance_1e15_S_m2": {"(001)": 0.942, "(110)": 0.909, "(111)": 0.897}}, "LAK": {"rho_lambda_1e-16_ohm_m2": 8.07, "mean_speed_1e5_m_s": 5.97, "ballistic_conductance_1e15_S_m2": {"(001)": 0.958, "(110)": 0.922, "(111)": 0.912}}, "HSE06": {"rho_lambda_1e-16_ohm_m2": 8.06, "mean_speed_1e5_m_s": 6.88, "ballistic_conductance_1e15_S_m2": {"(001)": 0.96, "(110)": 0.923, "(111)": 0.913}}, "r²SCAN with spin–orbit coupling": {"rho_lambda_1e-16_ohm_m2": 8.19, "mean_speed_1e5_m_s": 6.04, "ballistic_conductance_1e15_S_m2": {"(001)": 0.94, "(110)": 0.909, "(111)": 0.898}}}, "at_0_K": {"Hall_coefficient_1e-10_m3_C": {"r²SCAN": {"equal_mean_free_paths": -1.36, "equal_relaxation_times": -1.69}}, "largest_change_of_a_component_with_finer_meshes_and_sheets_in_r²SCAN": {"equal_mean_free_paths": {"1e-10_m3_C": 0.0, "percent_of_the_largest_component": 0.0}, "equal_relaxation_times": {"1e-10_m3_C": 0.001, "percent_of_the_largest_component": 0.1}}}, "copper_calculated_likewise": {"Hall_coefficient_at_295_K_1e-10_m3_C": {"with_the_phonons'_scattering": {"r²SCAN": -0.399, "PBEsol": -0.389, "RPBE": -0.477}, "equal_mean_free_paths": {"r²SCAN": -0.357, "PBEsol": -0.358, "LAK": -0.35, "HSE06": -0.375}, "equal_relaxation_times": {"r²SCAN": -0.452, "PBEsol": -0.453, "LAK": -0.444, "HSE06": -0.472}}, "transverse_magnetoresistance_at_100_T_nm_percent": {"r²SCAN": 0.027, "PBEsol": 0.027, "LAK": 0.027, "HSE06": 0.028}}, "structure_in_r²SCAN": {"conventional_cell": {"lengths_A": [4.5472, 4.5472, 4.5472], "angles_deg": [90.0, 90.0, 90.0]}, "primitive_vectors_A": [[0.0, 2.2736, 2.2736], [2.2736, 0.0, 2.2736], [2.2736, 2.2736, 0.0]], "fractional_sites": [["Nb", 0.0, 0.0, 0.0], ["H", 0.25, 0.25, 0.25], ["H", 0.75, 0.75, 0.75]]}, "run_times": ["r²SCAN relaxation of the crystal, with a search for lower electronic states, in our DFT code (3 atoms): 18 s on 32 vCPUs (AMD EPYC).", "r²SCAN Fermi sheets at 295 K, with their orbits in a magnetic field, in our DFT code (3 atoms): 58 s on 16 vCPUs (Intel Xeon).", "r²SCAN Fermi sheets at 0 K, with their orbits in a magnetic field, in our DFT code, 2 runs (3 atoms): 6 to 17 s each on 16 vCPUs (AMD EPYC, Intel Xeon).", "PBEsol Fermi sheets at 295 K, with their orbits in a magnetic field, in our DFT code (3 atoms): 95 s on 16 vCPUs (Intel Xeon).", "LAK Fermi sheets at 295 K, with their orbits in a magnetic field, in our DFT code (3 atoms): 47 s on 16 vCPUs (Intel Xeon).", "HSE06 Fermi sheets at 295 K, with their orbits in a magnetic field, in our DFT code (3 atoms): 63 s on 16 vCPUs (Intel Xeon).", "r²SCAN with spin–orbit coupling Fermi sheets at 295 K, with their orbits in a magnetic field, in our DFT code (3 atoms): 104 s on 16 vCPUs (Intel Xeon).", "r²SCAN phonons and their Hall coefficient, in our DFT code (3 atoms): 154 s on 32 vCPUs (AMD EPYC).", "PBEsol relaxation of the crystal, with a search for lower electronic states, in our DFT code (3 atoms): 17 s on 32 vCPUs (Intel Xeon).", "PBEsol phonons and their Hall coefficient, in our DFT code (3 atoms): 319 s on 32 vCPUs (Intel Xeon).", "RPBE relaxation of the crystal, with a search for lower electronic states, in our DFT code (3 atoms): 19 s on 32 vCPUs (Intel Xeon).", "RPBE phonons and their Hall coefficient, in our DFT code (3 atoms): 123 s on 32 vCPUs (AMD EPYC)."]}